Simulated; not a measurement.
{"formula": "HfTi4Ru5", "space_group": "P4/mmm", "property": "relaxed structure and formation energy", "method": {"name": "r²SCAN", "program": "dft", "known_error": "On alloys and other crystals with few anions or none in our tests, it missed measured formation enthalpies by 0.05 eV per atom and volumes by 1.5% on average. Its competing phases and elements may have used any of our builds. Put on one zero, their energies agreed within 0.13 meV per atom in nine of ten, but about one magnetic run in fifty ended in another state."}, "notes": ["A learned potential took the relaxation's first steps, and DFT finished it. No distortion of lower symmetry was looked for, except any that an order of spins or orbitals brings, so the crystal may be unstable against one.", "The values with spin–orbit coupling rest on a further run, with no atom moved. All the others leave it out.", "The hull is built from a list of measured and predicted phases of these elements, in the same method. Most of those were relaxed by a learned potential and then loosely by DFT, which in a few left the potential's cell as it was.", "In our tests the cohesive energies of 22 transition metals missed by 0.4 eV per atom on average, and a compound carries its elements' errors in proportion.", "The states at the Fermi level are averaged over about 0.1 eV.", "A label such as Ti1 counts that element's sites, in the structure's order.", "The formation energy is relative to hcp Hf, ω-Ti (lower in r²SCAN than its usual form) and hcp Ru.", "Our list of phases has no other structure of this formula, so none was compared."], "structure": {"cell": {"a": 3.099, "c": 15.523}, "sites": [["Hf", "1a", 0, 0, 0], ["Ti", "2g", 0, 0, 0.2054], ["Ti", "2g", 0, 0, 0.4018], ["Ru", "1d", 0.5, 0.5, 0.5], ["Ru", "2h", 0.5, 0.5, 0.1078], ["Ru", "2h", 0.5, 0.5, 0.3036]], "relaxed_in": "r²SCAN", "before_relaxation": {"source": "a calculated one from the Alexandria database", "space_group": "P4/mmm", "cell": {"a": 3.113, "c": 15.589}, "sites": [["Hf", "1a", 0, 0, 0], ["Ti", "2g", 0, 0, 0.2055], ["Ti", "2g", 0, 0, 0.4019], ["Ru", "1d", 0.5, 0.5, 0.5], ["Ru", "2h", 0.5, 0.5, 0.1075], ["Ru", "2h", 0.5, 0.5, 0.3035]]}}, "values": {"formation_energy_eV_per_atom": -0.824, "energy_above_hull_meV_per_atom": 20, "cohesive_energy_eV_per_atom": 6.48, "band_gap_eV": 0.0, "states_at_fermi_level_per_eV_per_atom": 0.22, "unenhanced_sommerfeld_coefficient_mJ_per_K2_per_mol_of_atoms": 0.52, "density_g_per_cm3": 9.75, "volume_Å3_per_atom": 14.91, "magnetic_order": "none", "formation_energy_with_spin_orbit_eV_per_atom": -0.825, "band_gap_with_spin_orbit_eV": 0.0, "states_at_fermi_level_with_spin_orbit_per_eV_per_atom": 0.22, "dimensions_of_bonding": 3, "is_polar": false, "nearest_neighbours_Å": {"Ti–Ru": 2.66, "Hf–Ru": 2.76}, "neighbours": {"Hf": "8 Ru at 2.76 Å, 4 Hf at 3.10 Å and 2 Ti at 3.19 Å", "Ti1": "8 Ru (4 at 2.66 and 4 at 2.67 Å), 5 Ti (1 at 3.05 and 4 at 3.10 Å) and 1 Hf at 3.19 Å", "Ti2": "8 Ru at 2.67 Å and 6 Ti (2 at 3.05 and 4 at 3.10 Å)", "Ru1": "8 Ti at 2.67 Å and 6 Ru (2 at 3.05 and 4 at 3.10 Å)", "Ru2": "4 Ti at 2.66 Å, 4 Hf at 2.76 Å and 5 Ru (1 at 3.04 and 4 at 3.10 Å)", "Ru3": "8 Ti at 2.67 Å and 6 Ru (1 at 3.04, 1 at 3.05 and 4 at 3.10 Å)"}, "lowest_mixture_of_other_formulas": [{"formula": "TiRu", "space_group": "Pm-3m", "share_of_atoms": 0.8, "formation_energy_eV_per_atom": -0.839, "structure_is_from": "the Materials Project"}, {"formula": "HfRu", "space_group": "Pm-3m", "share_of_atoms": 0.2, "formation_energy_eV_per_atom": -0.864, "structure_is_from": "the Materials Project"}], "energy_above_that_mixture_meV_per_atom": 20}, "notes_on_the_results": {"notes": ["No lower state came from starting with parallel spins.", "Its electrons could fill whole bands, but these overlap the next by at least 1.40 eV."]}, "run_times": {"relaxation_and_ground_state": ["The learned potential PET-MAD, first guess at the structure, which DFT may not use (10 atoms): 12 s on 4 vCPUs (AMD EPYC).", "r²SCAN single point, 5 runs (10 atoms): from 11 s (64 k-points, spin-polarised) to 16 s (256 k-points, spin-polarised, light settings) on 4 vCPUs (AMD EPYC), summing to 69 s.", "r²SCAN relaxation, 2 runs (10 atoms): 8 s (288 k-points, 5 steps) and 12 s (576 k-points, 6 steps) on 16 vCPUs (AMD EPYC).", "r²SCAN single point with band energies (10 atoms, 324 k-points, bands at 162 k-points): 9 s on 16 vCPUs (AMD EPYC).", "r²SCAN single point with density of states (10 atoms, 162 k-points, 1,296-point k-mesh for the density of states): 21 s on 4 vCPUs (AMD EPYC).", "r²SCAN+SOC single point with density of states (10 atoms, 162 k-points, 1,296-point k-mesh for the density of states): 30 s on 16 vCPUs (AMD EPYC).", "Together these used 23 vCPU-minutes."]}}